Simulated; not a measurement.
{"material": "amorphous SiO₂/largely crystalline HfO₂ with an oxide layer of 75% Yb and 25% In", "family": "dipole layers between amorphous silica and largely crystalline hafnia", "design": {"dopant": "Yb", "codopant": "In", "share": 25}, "added_cations_1e14_per_cm2": {"In": 1.81, "Yb": 5.44}, "method": "Learned potentials made this structure. NEP89 quenched the two films, and PET-MAD relaxed them, and then, with every mass set to 25 u, melted the middle of the stack at 5000 K, held it at 3200 K for 4.5 ps, cooled it to 1400 K in 9 ps and then to 100 K, and relaxed it. r²SCAN in VASP at 420 eV (PAW, Γ point, dipole correction) then relaxed it for up to 12 steps, towards 0.12 eV/Å. Atoms tagged 0 stayed where the potentials put them, and those tagged 2 moved as one body. A threshold shift is the vacuum step of a blank, which is the same stack with a layer of HfO₂, less this stack's. The learned potential is poor for open 4f shells, so it melted Lu in place of Yb, and only the DFT relaxation tells the two apart. There Yb is trivalent, with its 4f electrons held in the core, so their levels are left out of the gap. Our DFT code has no PAW file of Eu, Gd or Yb with 4f in the core, so VASP calculated these cells. The undoped ones are our DFT code's.", "check_against_measurements": "This method missed its check: for six elements, differences between mean shifts were 0.32 V off, where 0.25 was allowed and predicting no change gives 0.44. That supports a large change's direction, and not its size. The other quantities are unchecked. No measured shift was compared for In. No measured shift was compared for Yb.", "limits": "There is no silicon channel, gate metal or fixed charge, and the layer was put at the interface by hand. The potentials have no explicit long-range electrostatics. PET-MAD's energies favour large dipoles more than r²SCAN's do, so it probably exaggerates differences between layers. The slab's free faces can set its gap. The melt's height is fixed by an assumed volume for each oxide, which the added thickness mostly repeats.", "note": "This is one small glass. Its step scatters from glass to glass by 0.6 to 1.2 V, depending on the layer, so only the mean of many is a prediction. A state's shares are of its weight inside VASP's PAW spheres, and another division would give other shares.", "zero_of_the_shifts": "The blank only adds HfO₂ to HfO₂, which should shift nothing, yet its vacuum step lies 0.26 ± 0.05 V from that of the stack with no layer, for an unknown cause. So the zero of these shifts is unsure by about that much, and those from the blank were mostly more negative than the measured ones. This layer's mean shift is negative from the blank and positive from the stack with no layer, so the calculation doesn't show which way it moves a threshold.", "threshold_shift_of_all_cells_V": {"mean": -0.165, "standard_error": 0.072, "cells": 125, "mean_from_the_stack_with_no_layer": 0.103}, "r2SCAN": {"vacuum_step_hafnia_less_silica_eV": -1.619, "slab_gap_eV": 3.595, "highest_filled_state_shares": {"Si": 0.0, "O": 0.93, "Hf": 0.02, "Yb": 0.05, "In": 0.0}, "lowest_empty_state_shares": {"Si": 0.04, "O": 0.43, "Hf": 0.0, "Yb": 0.07, "In": 0.46}, "threshold_shift_V": -0.165, "largest_force_left_eV_per_angstrom": 0.08, "dopants": {"In": {"effective_coordination_number": 3.86, "oxygen_bond_angstrom": 2.084, "share_of_its_oxygens_on_Si": 1.0, "share_of_its_oxygens_on_Hf": 0.0}, "Yb": {"effective_coordination_number": 5.06, "oxygen_bond_angstrom": 2.209, "share_of_its_oxygens_on_Si": 0.62, "share_of_its_oxygens_on_Hf": 0.38}}, "Si_O_Si_bridges": 38, "oxygens_on_one_Si": 20, "O_O_bonds": 0}, "structure_from_the_learned_potentials": {"cell_angstrom": [10.5, 10.5, 29.0], "elements": "Si Si Si O O Si O Si O O O O O Si O Si O Si O O O Si O O Si O O O O O Si Si Si O Si Si O Si O O O O Si O Si O O O O O Si Si O O O Si Si O O O Si O O Si O O O O O O O O O O Hf O Hf Hf Hf O O Hf O O O O O O Hf Hf O Hf Hf O O Hf Hf O O Hf Hf Hf O O O Hf O Hf O Hf Hf O O O O O Hf O O Hf O O O O O O O O O O Hf O O O O O Hf O O Hf O O O Hf Yb In Yb O O O Yb O O O O Yb O Yb In O Yb O O O", "tags": "01111111100001010101110111110010001100111110011111000000000100001001011121112222112112211221212212122121211122121112112211112121121122212122222111111111111111111111", "positions_angstrom": [[6.223, 4.49, 6.461], [6.326, 4.605, 9.49], [8.276, 2.507, 10.576], [2.85, 5.482, 11.396], [5.397, 5.692, 12.315], [1.305, 5.62, 10.884], [0.957, 4.836, 9.478], [1.147, 8.765, 14.749], [7.941, 0.2, 13.727], [4.187, 0.811, 5.81], [7.568, 8.087, 5.912], [6.368, 3.982, 7.989], [7.666, 4.291, 5.713], [1.645, 0.328, 12.391], [9.73, 7.758, 7.393], [4.385, 1.083, 11.983], [4.166, 2.169, 8.005], [6.378, 6.122, 13.543], [9.373, 4.705, 7.648], [0.361, 5.034, 12.061], [5.259, 2.328, 12.494], [1.028, 3.995, 15.523], [4.89, 8.663, 6.266], [1.687, 10.054, 13.843], [7.143, 0.19, 15.182], [7.027, 3.49, 10.387], [6.972, 6.079, 9.933], [6.723, 9.037, 10.466], [3.679, 10.112, 8.104], [10.27, 10.38, 7.121], [7.258, 10.236, 9.389], [9.988, 9.17, 8.135], [6.169, 7.696, 6.721], [6.127, 0.39, 8.286], [6.219, 7.567, 9.882], [4.381, 5.805, 11.057], [9.416, 6.224, 5.364], [9.2, 7.764, 5.858], [9.552, 3.071, 9.766], [0.263, 1.13, 12.314], [2.798, 1.456, 12.257], [1.861, 9.725, 11.211], [0.822, 8.75, 10.439], [8.571, 9.499, 8.812], [10.389, 3.931, 8.66], [4.712, 7.294, 10.439], [8.615, 2.682, 12.146], [7.816, 0.993, 10.261], [9.862, 8.959, 11.132], [8.008, 1.148, 20.103], [9.216, 4.729, 6.017], [3.746, 9.859, 6.484], [6.428, 7.874, 8.345], [5.076, 3.48, 5.856], [2.205, 9.547, 5.943], [0.645, 10.102, 5.788], [0.906, 2.618, 6.118], [0.977, 9.071, 8.755], [0.717, 1.18, 5.316], [4.774, 4.72, 9.92], [3.995, 2.358, 6.384], [5.842, 6.102, 6.423], [2.51, 2.918, 5.992], [4.596, 0.791, 8.767], [4.546, 0.892, 10.356], [0.59, 2.769, 7.738], [10.373, 3.712, 5.441], [1.166, 7.188, 10.606], [10.183, 8.895, 5.092], [5.318, 6.744, 14.626], [7.235, 4.796, 13.967], [7.686, 7.182, 13.385], [9.758, 4.684, 22.085], [9.332, 3.796, 18.948], [7.984, 5.172, 18.263], [2.463, 7.82, 14.576], [1.009, 0.549, 22.378], [6.258, 8.457, 23.475], [2.754, 3.211, 23.478], [6.258, 9.931, 22.086], [3.572, 2.776, 17.947], [9.974, 2.101, 19.81], [6.257, 1.959, 21.893], [1.019, 0.758, 20.248], [9.546, 8.876, 18.231], [4.506, 1.914, 23.85], [1.007, 1.919, 23.85], [4.517, 0.747, 20.276], [6.054, 2.058, 19.793], [9.757, 3.213, 23.478], [2.759, 9.934, 22.092], [9.708, 7.562, 19.76], [6.254, 3.21, 23.477], [9.849, 6.197, 18.278], [1.007, 7.167, 23.851], [9.76, 8.462, 23.479], [4.53, 9.906, 17.825], [2.758, 1.961, 21.892], [4.231, 8.132, 16.71], [4.507, 0.547, 22.377], [4.505, 5.796, 22.371], [7.996, 10.223, 18.417], [6.26, 7.208, 21.888], [4.519, 6.033, 20.224], [8.003, 1.914, 23.849], [0.81, 9.971, 18.125], [8.092, 6.024, 16.361], [2.859, 1.884, 19.696], [8.008, 7.164, 23.844], [1.006, 5.801, 22.375], [6.204, 7.591, 19.77], [1.003, 4.361, 23.904], [7.967, 6.141, 20.1], [9.862, 0.898, 18.24], [1.088, 5.642, 15.654], [4.506, 4.356, 23.899], [0.786, 4.784, 18.533], [1.001, 6.043, 20.282], [9.763, 1.964, 21.894], [2.758, 8.46, 23.477], [1.252, 3.255, 19.757], [4.444, 3.307, 20.136], [7.928, 8.719, 20.09], [6.085, 0.776, 18.231], [8.006, 4.357, 23.9], [0.747, 3.48, 17.022], [9.76, 9.934, 22.091], [1.197, 8.458, 19.454], [6.536, 3.687, 18.596], [6.256, 4.681, 22.085], [2.778, 7.203, 19.804], [6.34, 1.641, 15.204], [4.509, 7.162, 23.844], [2.756, 7.211, 21.891], [9.768, 7.213, 21.892], [2.704, 5.807, 18.216], [8.006, 5.796, 22.373], [2.716, 0.209, 18.391], [2.754, 4.684, 22.089], [8.007, 0.546, 22.378], [4.509, 9.604, 23.902], [8.006, 9.606, 23.903], [1.01, 9.61, 23.908], [4.612, 4.597, 18.523], [6.4, 7.486, 16.35], [8.778, 9.023, 12.866], [4.086, 2.509, 15.913], [6.128, 6.234, 18.212], [10.175, 3.84, 14.556], [4.548, 4.648, 16.466], [3.242, 6.308, 15.924], [2.349, 3.302, 14.916], [10.232, 8.089, 14.219], [4.636, 10.228, 12.795], [1.062, 9.301, 16.278], [9.333, 5.959, 14.642], [4.01, 0.332, 16.077], [6.968, 2.72, 13.486], [0.117, 3.09, 12.642], [6.225, 9.34, 15.201], [4.142, 9.319, 14.586], [6.466, 8.814, 18.056], [8.123, 0.014, 16.439], [4.314, 8.514, 19.497]]}, "structure_after_r2SCAN": {"cell_angstrom": [10.5, 10.5, 29.0], "elements": "Si Si Si O O Si O Si O O O O O Si O Si O Si O O O Si O O Si O O O O O Si Si Si O Si Si O Si O O O O Si O Si O O O O O Si Si O O O Si Si O O O Si O O Si O O O O O O O O O O Hf O Hf Hf Hf O O Hf O O O O O O Hf Hf O Hf Hf O O Hf Hf O O Hf Hf Hf O O O Hf O Hf O Hf Hf O O O O O Hf O O Hf O O O O O O O O O O Hf O O O O O Hf O O Hf O O O Hf Yb In Yb O O O Yb O O O O Yb O Yb In O Yb O O O", "tags": "01111111100001010101110111110010001100111110011111000000000100001001011121112222112112211221212212122121211122121112112211112121121122212122222111111111111111111111", "positions_angstrom": [[6.223, 4.49, 6.461], [6.32, 4.593, 9.489], [8.268, 2.494, 10.554], [2.852, 5.442, 11.403], [5.434, 5.572, 12.23], [1.307, 5.589, 10.895], [0.961, 4.804, 9.493], [1.196, 8.581, 14.655], [7.986, 0.1, 13.681], [4.187, 0.811, 5.81], [7.568, 8.087, 5.912], [6.368, 3.982, 7.989], [7.666, 4.291, 5.713], [1.699, 0.227, 12.369], [9.73, 7.758, 7.393], [4.443, 0.993, 11.992], [4.166, 2.169, 8.005], [6.428, 5.969, 13.444], [9.373, 4.705, 7.648], [0.36, 4.987, 12.072], [5.324, 2.21, 12.566], [1.054, 3.817, 15.386], [4.89, 8.663, 6.266], [1.702, 9.911, 13.796], [7.184, 0.003, 15.129], [7.017, 3.484, 10.397], [6.969, 6.069, 9.92], [6.734, 9.021, 10.465], [3.679, 10.112, 8.104], [10.27, 10.38, 7.121], [7.253, 10.226, 9.382], [9.988, 9.17, 8.135], [6.169, 7.696, 6.721], [6.127, 0.39, 8.286], [6.216, 7.557, 9.882], [4.373, 5.765, 11.024], [9.416, 6.224, 5.364], [9.2, 7.764, 5.858], [9.537, 3.063, 9.74], [0.322, 1.034, 12.234], [2.863, 1.35, 12.306], [1.937, 9.643, 11.181], [0.861, 8.71, 10.415], [8.571, 9.499, 8.812], [10.389, 3.931, 8.66], [4.714, 7.274, 10.454], [8.664, 2.622, 12.11], [7.798, 0.985, 10.251], [9.902, 8.932, 11.094], [8.066, 0.883, 19.966], [9.216, 4.729, 6.017], [3.746, 9.859, 6.484], [6.428, 7.874, 8.345], [5.076, 3.48, 5.856], [2.205, 9.547, 5.943], [0.645, 10.102, 5.788], [0.906, 2.618, 6.118], [0.977, 9.071, 8.755], [0.717, 1.18, 5.316], [4.75, 4.714, 9.854], [3.995, 2.358, 6.384], [5.842, 6.102, 6.423], [2.51, 2.918, 5.992], [4.596, 0.791, 8.767], [4.561, 0.89, 10.356], [0.59, 2.769, 7.738], [10.373, 3.712, 5.441], [1.178, 7.145, 10.586], [10.183, 8.895, 5.092], [5.353, 6.555, 14.54], [7.308, 4.659, 13.861], [7.713, 7.052, 13.309], [9.814, 4.418, 21.917], [9.383, 3.54, 18.822], [8.039, 4.909, 18.117], [2.513, 7.64, 14.46], [1.064, 0.283, 22.21], [6.313, 8.192, 23.307], [2.809, 2.945, 23.309], [6.313, 9.665, 21.917], [3.625, 2.502, 17.796], [10.026, 1.842, 19.657], [6.313, 1.693, 21.724], [1.065, 0.479, 20.095], [9.614, 8.63, 18.126], [4.561, 1.648, 23.682], [1.063, 1.653, 23.682], [4.572, 0.492, 20.125], [6.111, 1.8, 19.635], [9.813, 2.947, 23.309], [2.814, 9.668, 21.923], [9.77, 7.295, 19.613], [6.31, 2.944, 23.308], [9.902, 5.934, 18.156], [1.063, 6.901, 23.682], [9.816, 8.196, 23.311], [4.591, 9.655, 17.707], [2.814, 1.696, 21.724], [4.289, 7.903, 16.598], [4.563, 0.281, 22.208], [4.561, 5.53, 22.202], [8.059, 9.956, 18.312], [6.316, 6.942, 21.72], [4.573, 5.758, 20.067], [8.059, 1.649, 23.68], [0.869, 9.721, 18.04], [8.169, 5.798, 16.241], [2.916, 1.616, 19.538], [8.064, 6.898, 23.676], [1.062, 5.535, 22.206], [6.261, 7.314, 19.62], [1.059, 4.095, 23.735], [8.013, 5.866, 19.95], [9.926, 0.646, 18.106], [1.157, 5.46, 15.467], [4.562, 4.09, 23.73], [0.833, 4.53, 18.44], [1.07, 5.773, 20.141], [9.819, 1.698, 21.725], [2.814, 8.194, 23.309], [1.303, 2.963, 19.601], [4.494, 3.037, 19.968], [7.985, 8.435, 19.956], [6.152, 0.509, 18.115], [8.061, 4.091, 23.731], [0.807, 3.313, 16.89], [9.816, 9.668, 21.922], [1.262, 8.177, 19.324], [6.587, 3.434, 18.458], [6.312, 4.415, 21.917], [2.849, 6.942, 19.65], [6.391, 1.452, 15.202], [4.564, 6.896, 23.676], [2.812, 6.945, 21.722], [9.824, 6.947, 21.723], [2.757, 5.559, 18.074], [8.062, 5.53, 22.204], [2.775, -0.065, 18.271], [2.81, 4.418, 21.92], [8.063, 0.28, 22.209], [4.565, 9.338, 23.734], [8.062, 9.34, 23.734], [1.065, 9.344, 23.739], [4.667, 4.325, 18.363], [6.484, 7.261, 16.233], [8.797, 8.915, 12.798], [4.086, 2.266, 15.741], [6.188, 5.971, 18.057], [10.163, 3.666, 14.477], [4.568, 4.388, 16.319], [3.293, 6.096, 15.797], [2.341, 3.089, 14.748], [10.273, 7.93, 14.116], [4.709, 10.104, 12.743], [1.12, 9.059, 16.201], [9.392, 5.789, 14.484], [4.084, 0.096, 15.975], [7.081, 2.547, 13.506], [0.185, 2.992, 12.554], [6.284, 9.141, 15.1], [4.213, 9.095, 14.475], [6.526, 8.558, 17.942], [8.184, -0.24, 16.357], [4.378, 8.238, 19.364]]}, "run_times": ["melt and quench of 2 cells with the learned potential PET-MAD, 64 runs (164 atoms): 4,088 to 6,541 s each on 4 vCPUs (AMD EPYC).", "r²SCAN relaxation in VASP, 127 runs (164 atoms): 902 to 9,894 s each on 16 vCPUs (AMD EPYC, Intel Xeon).", "HSE06 single point in VASP, 4 runs (164 atoms): 1,234 to 2,274 s each on 16 vCPUs (AMD EPYC).", "r²SCAN relaxation in VASP, with no result as it passed its time limit: 24,004 s on 16 vCPUs (AMD EPYC)."]}